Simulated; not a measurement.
{"formula": "Cs2KInAs2", "space_group": "Ibam", "property": "effective masses", "method": {"name": "r²SCAN+rVV10 without spin–orbit coupling or phonons, as the bare bands' conductivity masses, averaged over each edge's carriers at 300 K", "program": "The DFT code and BoltzTraP2 26.3.1", "known_error": "In our tests against HSE06 with spin–orbit coupling, r²SCAN's mean masses were 8% off for the electrons of 12 semiconductors and 13% off for the holes of nine, which were mostly too light."}, "notes": ["A carrier's mass is the harmonic mean over directions.", "The distance to the next band is the least at one k-point, among the states within 0.1 eV of the edge.", "Spin–orbit coupling on its heavy atoms can change the masses markedly.", "Coordinates of k are in the reciprocal axes of the conventional cell.", "The remaining notes are on the crystal's structure and ground state.", "The gap in r²SCAN+rVV10 is typically 20 to 30% too narrow, by our tests."], "structure": {"cell": {"a": 7.565, "b": 16.085, "c": 7.07}, "sites": [["Cs", "8j", 0.2511, 0.3241, 0], ["K", "4a", 0, 0, 0.25], ["In", "4b", 0.5, 0, 0.25], ["As", "8j", 0.193, 0.5928, 0]], "relaxed_in": "r²SCAN+rVV10", "starting_structure": "a calculated one from the Open Quantum Materials Database"}, "values": {"electron_mass_mₑ": 0.19, "electron_masses_by_direction_mₑ": {"along c": 0.18, "along a": 0.18, "along b": 0.23}, "electron_density_of_states_mass_mₑ": 0.19, "effective_density_of_conduction_states_at_300_K_per_cm3": 2e+18, "conduction_bottom_at": "Γ", "distance_to_the_next_conduction_band_eV": 0.53, "hole_mass_mₑ": 1.5, "hole_masses_by_direction_mₑ": {"along a": 0.8, "along c": 2.1, "along b": 3.2}, "hole_density_of_states_mass_mₑ": 2.5, "effective_density_of_valence_states_at_300_K_per_cm3": 1e+20, "valence_top_at": "near k = (0, 0.58, 0)", "distance_to_the_next_valence_band_eV": 0.04}, "ground_state": {"method": "r²SCAN+rVV10", "program": "dft", "energy_above_hull_meV_per_atom": 0, "magnetic_order": "none"}, "run_times": {"this_property": ["r²SCAN+rVV10 single point with band energies, 6 runs (12 atoms, 24 k-points): from 8 s (bands at 30 k-points) to 49 s (bands at 320 k-points) on 16 vCPUs (Intel Xeon), summing to 3.0 min.", "r²SCAN+rVV10 single point with band energies (12 atoms, 24 k-points, bands at 1 k-point): 9 s on 4 vCPUs (Intel Xeon).", "BoltzTraP2, band interpolation and Boltzmann transport (12 atoms, 5 bands, 512 irreducible k-points): 10 s on 4 vCPUs (Intel Xeon).", "Together these used 49 vCPU-minutes."]}}